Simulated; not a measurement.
{"material": "amorphous Al₅₀Si₅₀ oxide", "family": "silicate glasses and oxynitrides", "design": {"base": "Al", "second": "Si", "second_percent": 50, "third": null, "third_percent": 0, "fourth": null, "fourth_percent": 0, "nitrogen": 0}, "nominal_atomic_percent": {"Al": 18.18, "O": 63.64, "Si": 18.18}, "method": "The learned potential PET-MAD-S 1.6 cooled 6 melts of about 99 atoms (starting temperature 3800 to 4400 K) at 84 to 96 K/ps, with its pressure corrected to DFT's, to 45% of their starting temperature, and then to 300 K in a few ps. r²SCAN+rVV10 then relaxed each glass's atoms and volume at 0 K. Springs kept the hot anions from pairing. So fast a quench leaves more disorder than a real glass has, and the composition may really crystallise or unmix. VASP then calculated the cells in r²SCAN+rVV10 at one k-point, without spin. A cell counts as relaxed if no force is over 0.15 eV/Å. A learned potential proposes how the ions follow a strain or a field, and directions in which it slides are pinned. That can leave one cell's modulus a fifth too high. The moduli are Voigt's averages, an upper bound. Neighbours are counted within 1.32 times the cation's usual distance to its three nearest anions, and their means are over the cations. The mean bond length averages each kind of bond's median. The formation energy is from the elements' crystals and molecules, whose runs had their own cutoff and k-meshes, with no correction. The electrons' responses are plain r²SCAN's. The spectrum is of independent electrons on a finer mesh, with the empty bands raised by HSE06's shift. Tauc's line is fitted where α is 30,000 to 200,000 per cm, and no gap is given where it ends well below the cells' lowest transitions. The index is at 633 nm, from ε∞ in a finite field, with that spectrum's dispersion.", "check_against_measurements": {"summary": "Against measurements on dense films and bulk glasses of oxides and oxynitrides, this method's mean error, and its root-mean-square error in a change, were: density 1% low and 5% (45 cases); Young's modulus 18% low and 21% (29 cases); index 1% high and 3% (34 cases); dielectric constant κ 3% low and 37% (76 cases); Tauc gap 13% low and 23% (31 cases, and 1 with no value). Over amorphous materials of all sorts, they were 1% high and 2% for 50 bond lengths, and 1% high and 13% for 53 coordination numbers. No formation energy or thermal conductivity was compared.", "properties": {"density": {"bar": "met", "least_change_taken_as_resolved": "12%"}, "Young's modulus": {"bar": "missed, with an error in a change of 21% (23% among films), against a bar of 11% and 64% for predicting no change", "least_change_taken_as_resolved": "26%"}, "refractive index": {"bar": "missed, with an error in a change of 4.1% among films, against a bar of 3.5% and 19% for predicting no change", "least_change_taken_as_resolved": "7%"}, "dielectric constant κ": {"bar": "missed, with an error in a change of 37% (45% among films), against a bar of 15% and 90% for predicting no change", "least_change_taken_as_resolved": "57%"}, "Tauc gap": {"bar": "missed, with an error in a change of 23%, against a bar of 9% and 39% for predicting no change", "least_change_taken_as_resolved": "26%"}, "mean bond length": {"bar": "missed, with an error in a change of 2.7% among films, against a bar of 2% and 22% for predicting no change", "least_change_taken_as_resolved": "4%"}, "mean coordination number": {"bar": "missed, with an error in a change of 13% (15% among films), against a bar of 10% and 69% for predicting no change", "least_change_taken_as_resolved": "17%"}}}, "density_g_per_cm3": {"mean": 2.562, "standard_error": 0.032, "cells": 6}, "youngs_modulus_gpa": {"mean": 86.507, "standard_error": 2.426, "cells": 6}, "refractive_index": {"mean": 1.552, "standard_error": 0.007, "cells": 4}, "static_dielectric_constant": {"mean": 5.721, "standard_error": 0.265, "cells": 4}, "tauc_gap_ev": {"mean": 6.286, "standard_error": 0.065, "cells": 4}, "mean_coordination": {"mean": 4.171, "standard_error": 0.022, "cells": 6}, "mean_bond_length_angstrom": {"mean": 1.713, "standard_error": 0.003, "cells": 6}, "formation_energy_ev_per_atom": {"mean": -3.038, "standard_error": 0.004, "cells": 6}, "reuss_lower_bound_on_youngs_modulus_gpa": 76.719, "neighbours": {"Al": {"O": {"number": 4.315, "median_distance_angstrom": 1.801}}, "O": {"Al": {"number": 1.233, "median_distance_angstrom": 1.801}, "Si": {"number": 1.151, "median_distance_angstrom": 1.618}}, "Si": {"O": {"number": 4.028, "median_distance_angstrom": 1.618}}}, "spectrum": {"note": "Near and below the gap it includes the defect states that so fast a quench leaves.", "photon_energy_ev": [5.3, 5.8, 6.3, 6.8, 7.3, 7.8, 8.3, 8.8, 9.3], "epsilon_2": [0.0, 0.006, 0.02, 0.054, 0.137, 0.299, 0.457, 0.639, 0.823]}, "notes_on_the_results": {"remarks": ["HSE06's highest filled and lowest empty levels at Γ, which may be a defect's, lie 5.62, 5.15, 6.03, 5.56 eV apart in the cells. It puts the six levels on each side of the gap 1.16 eV further apart, on average, than r²SCAN does.", "Tauc's line is fitted to the cells' mean r²SCAN spectrum of independent electrons, raised by that much, where α is 30,000 to 200,000 cm⁻¹. α first reaches 10,000 cm⁻¹ at 6.75 eV and 100,000 cm⁻¹ at 8.25 eV.", "The cells' own indices are 1.550, 1.562, 1.533, 1.563, and those cells' mean density is 2.581 g/cm³."]}, "run_times": ["melt and quench on the learned potential PET-MAD-S 1.6, 6 runs (99 atoms): 3,460 to 7,322 s each on 4 vCPUs (AMD EPYC, Intel Xeon).", "r²SCAN+rVV10 relaxation in VASP, 6 runs (99 atoms): 212 to 810 s each on 16 vCPUs (AMD EPYC, Intel Xeon).", "r²SCAN response to a field in VASP, 4 runs (99 atoms): 563 to 975 s each on 16 vCPUs (AMD EPYC, Intel Xeon).", "r²SCAN+rVV10 force constants in VASP, 4 runs (99 atoms): 363 to 552 s each on 16 vCPUs (AMD EPYC, Intel Xeon).", "r²SCAN+rVV10 elastic constants in VASP, 6 runs (99 atoms): 612 to 950 s each on 16 vCPUs (AMD EPYC, Intel Xeon).", "HSE06 levels in VASP, 4 runs (99 atoms): 80 to 132 s each on 16 vCPUs (AMD EPYC, Intel Xeon).", "r²SCAN optical spectrum in VASP, 4 runs (99 atoms): 340 to 632 s each on 16 vCPUs (AMD EPYC, Intel Xeon)."]}